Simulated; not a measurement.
{"formula": "BeSe", "space_group": "F-43m", "property": "point defect", "of": {"defect": "Se vacancy"}, "method": {"name": "HSE06 supercell at one k-point, with the atoms held where r²SCAN left them after a search in PBEsol, and corrected for its size", "program": "VASP 6.6.1, with our DFT code for the band gap and the permittivities, and pydefect 0.10.1 for the correction", "known_error": "Seven anion vacancies' levels were 0.5 eV from measured ones on average."}, "notes": ["VASP then ran HSE06 on six of the defect's structures and on the perfect cell, with the atoms held. Those are the states that were stable in r²SCAN or might become so, and the hybrid hasn't tested any other charge. The valence-band top is the perfect cell's highest level, moved by r²SCAN's step from its k-point to the true top, and the gap of 3.5 eV is HSE06's by our DFT code.", "The remaining notes are on the crystal's structure and ground state.", "The gap in r²SCAN is typically 20 to 30% too narrow, by our tests."], "caution": "Some of these results are doubtful; see the notes after them.", "values": {"host_band_gap_eV": 3.49, "stable_charges": [2, 1, 0], "transition_levels": [{"charges": "+2/+1", "above_valence_band_eV": 1.8, "below_conduction_band_eV": 1.7}, {"charges": "+1/0", "above_valence_band_eV": 1.9, "below_conduction_band_eV": 1.59}]}, "structure": {"cell": {"a": 5.162}, "sites": [["Be", "4a", 0, 0, 0], ["Se", "4c", 0.25, 0.25, 0.25]], "relaxed_in": "r²SCAN", "starting_structure": "a calculated one from the Materials Project"}, "ground_state": {"method": "r²SCAN", "program": "our DFT code", "energy_above_hull_meV_per_atom": 0, "magnetic_order": "none"}, "notes_on_the_results": {"notes": ["Charges from +2 to −4 were calculated, in a supercell of 54 atoms whose images lie 11.0 Å apart. There, at one mean-value k-point, away from Γ, VASP relaxed 22 defect structures with PBEsol, and then, with r²SCAN, the best at each charge that the defect held. A relaxation stops, often at its first step in the second functional, once it is predicted to gain under 4 meV more in the first or 8 meV in the second, and that gain is counted. One that runs out of steps may have up to 50 meV left. The size correction (after Kumagai and Oba) uses a static permittivity of 7.5.", "As the Fermi level rises through the gap, the defect's charge goes from +2 to +1, then 0. (+2/+1) lies 1.80 eV above the valence-band top and 1.70 eV below the conduction-band bottom. (+1/0) lies 1.90 eV above the valence-band top and 1.59 eV below the conduction-band bottom. No negative state was found to be stable in the gap (though the crossing (0/−2) lies only 0.06 eV inside the conduction band).", "Counting from the valence-band top, the study from r²SCAN's energies, in the same gap, has (+2/+1) at 1.70 eV; (+1/0) at 1.87 eV.", "At a charge of +2, its 4 nearest Be (at first 2.24 Å away) move about 0.5 Å outwards. At a charge of +1, with one unpaired electron and 69% of the atoms' spin on four Be, its 4 nearest Be (at first 2.24 Å away) move about 0.25 Å outwards. At a charge of 0, its 4 nearest Be (at first 2.24 Å away) move about 0.15 Å inwards.", "The charge +1 is stable by only 0.05 eV, which is within this method's error, so it may not be stable at all. HSE06 often makes so wide a gap too narrow, by a few tenths of an eV or, in the widest, by over 2 eV, so levels may lie further from one edge or both than is given, and one just inside the true gap may be missed."]}, "run_times": {"this_property": ["Our DFT code, r²SCAN single point (2 atoms, 7×7×7 k-mesh): 6 s on 4 vCPUs (Intel Xeon).", "Our DFT code, HSE06 single point with band energies (2 atoms, 5×5×5 k-mesh, bands at 2 k-points): 7 s on 16 vCPUs (Intel Xeon).", "Our DFT code, r²SCAN single point with band energies (2 atoms, 8×8×8 k-mesh, bands at 4 k-points): 5 s on 4 vCPUs (Intel Xeon).", "Our DFT code, r²SCAN DFPT Γ-point phonons, permittivity and Born charges with their ground state (2 atoms, 7×7×7 k-mesh, 7×7×7 k-mesh for the density and further k-points of its own for the field's response): 4 s on 4 vCPUs (AMD EPYC).", "pydefect, finite-size charge corrections, 29 runs: 1 to 3 s each on 4 vCPUs (AMD EPYC), summing to 64 s.", "Its runs, timed or not, include those on the perfect crystal, and the semilocal search for the defect's structures."]}}